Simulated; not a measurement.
{"formula": "Ba2InUO6", "space_group": "I4/m", "property": "refractive index and optical absorption", "method": {"name": "r²SCAN+U by independent particles, moved to HSE06's gap, without excitons, local fields, phonons or spin–orbit coupling", "program": "dft", "known_error": "We have no test on magnets, and in our tests on 54 other crystals with direct gaps over 1.2 eV, it missed the refractive index measured below the gap by 3% on average."}, "notes": ["In a magnet one shift for all transitions is crude, and those within an ion's own shell, which colour many such crystals, are missing. With uranium, spin–orbit coupling could lower the edge by anything from almost nothing to about 1.2 eV, and no value from this spectrum is corrected for that. If p, d or f levels of uranium form a band edge, spin–orbit coupling mixes them, which can brighten a weak or forbidden transition, though not one that parity forbids, and can shrink the spread between polarisations. r²SCAN+U misplaces the f levels of uranium, so the transitions from or to them are unreliable.", "Spin–orbit coupling, which is left out, splits a partly filled f shell, and may change the gap and this spectrum markedly.", "The onsets share the error of HSE06's gap. We have no test on such magnets, and in our tests on four magnetic dioxides of actinides HSE06 missed the measured gap by 0.3 eV on average.", "The remaining notes are on the crystal's structure and ground state.", "The ground state's moments on uranium are the spins alone, without the orbital moments that spin–orbit coupling brings. The real moments on uranium, and their order, may be quite different, or they may vanish.", "In our tests on UO₂, CeO₂ and CeF₃, the gap in r²SCAN+U was about 1 to 3 eV too narrow (against the measured gaps in Chen and Kaltsoyannis, J. Phys. Chem. C 126, 11426, 2022; Lukens et al., Chemical Science, 2023; and Itoh et al., Journal of Luminescence, 2009).", "With spin–orbit coupling a gap in r²SCAN+U is usually too narrow, so it needn't be nearer the real one than the gap without.", "r²SCAN+U can choose the wrong magnetic order, or give one to a crystal that really has none."], "values": {"refractive_index_at_long_wavelengths": 2.0, "electronic_permittivity": 4.0, "refractive_index_at_589_nm": 2.04, "refractive_index_at_589_nm_by_polarisation": {"across c": 2.03, "along c": 2.05}, "birefringence_at_long_wavelengths": 0.014, "birefringence_at_589_nm": 0.015, "abbe_number": 39, "onset_of_direct_absorption_at_1_per_μm_eV": 5.36, "onset_above_band_gap_eV": 1.44, "onset_of_direct_absorption_at_10_per_μm_eV": 5.75, "direct_absorption_at_589_nm_per_μm": 0, "efficiency_of_an_ideal_solar_cell_0.5_μm_thick_by_direct_absorption_percent": 0.0}, "structure": {"cell": {"a": 6.041, "c": 8.636}, "sites": [["Ba", "4d", 0, 0.5, 0.25], ["In", "2a", 0, 0, 0], ["U", "2b", 0, 0, 0.5], ["O", "4e", 0, 0, 0.2516], ["O", "8h", 0.2144, 0.2888, 0]], "relaxed_in": "r²SCAN+U (U = 1 eV on uranium)", "starting_structure": "a calculated one from the Alexandria database"}, "ground_state": {"method": "r²SCAN+U", "program": "dft", "energy_above_hull_meV_per_atom": 0, "magnetic_order": "antiferromagnetic"}, "notes_on_the_results": {"notes": ["Every transition is moved up by 1.29 eV, which makes the least direct gap 3.93 eV, as in HSE06. That is also its band gap, to within 0.02 eV.", "The transition across r²SCAN+U's least direct gap is forbidden or nearly so: its Kane energy 2|p|²/m is under 0.01 eV. No transition at that point up to 3.0 eV higher has a mean Kane energy of 1 eV.", "Direct absorption that is under 1 per μm, but can still matter in a thick piece, begins at the least direct gap of 3.93 eV.", "Some polarisation reaches 1 per μm at 5.29 eV, and at 5.41 eV all of them do, a spread of 0.13 eV. By axis, it is first reached at 5.41 eV across c and 5.29 eV along c.", "Up to 11 eV, the mean ε₂, smoothed by 0.1 eV, has peaks of 4.1 at 7.0 eV and 6.2 at 8.7 eV."]}, "run_times": {"this_property": ["HSE06 single point with band energies, 2 runs (20 atoms, 32 k-points, bands at 1 k-point, spin-polarised): 94 s to 3.1 min each on 16 vCPUs.", "PBEsol+U single point, 2 runs (20 atoms, 8 k-points, spin-polarised): 9 s each on 4 vCPUs (Intel Xeon).", "PBEsol+U search for the lowest filling of the orbitals (20 atoms, 8 k-points, spin-polarised, light settings): 10 s on 4 vCPUs (Intel Xeon).", "r²SCAN+U single point with independent-particle optics, 2 runs (20 atoms, 108 k-points, spin-polarised): 49 s (1 k-point for the optics, 77 empty bands) and 5.3 min (110 empty bands, k·p interpolation between the k-points) on 16 vCPUs.", "Together these used 2.9 vCPU-hours."]}}